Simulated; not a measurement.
{"material": "amorphous SiO₂/largely crystalline HfO₂ with an oxide layer of 75% Gd and 25% Ca", "family": "dipole layers between amorphous silica and largely crystalline hafnia", "design": {"dopant": "Gd", "codopant": "Ca", "share": 25}, "added_cations_1e14_per_cm2": {"Ca": 1.81, "Gd": 5.44}, "method": "Learned potentials made this structure. NEP89 quenched the two films, and PET-MAD relaxed them, and then, with every mass set to 25 u, melted the middle of the stack at 5000 K, held it at 3200 K for 4.5 ps, cooled it to 1400 K in 9 ps and then to 100 K, and relaxed it. r²SCAN in VASP at 420 eV (PAW, Γ point, dipole correction) then relaxed it for up to 12 steps, towards 0.12 eV/Å. Atoms tagged 0 stayed where the potentials put them, and those tagged 2 moved as one body. A threshold shift is the vacuum step of a blank, which is the same stack with a layer of HfO₂, less this stack's. The learned potential is poor for open 4f shells, so it melted Y in place of Gd, and only the DFT relaxation tells the two apart. There Gd is trivalent, with its 4f electrons held in the core, so their levels are left out of the gap. Our DFT code has no PAW file of Eu, Gd or Yb with 4f in the core, so VASP calculated these cells. The undoped ones are our DFT code's.", "check_against_measurements": "This method missed its check: for six elements, differences between mean shifts were 0.32 V off, where 0.25 was allowed and predicting no change gives 0.44. That supports a large change's direction, and not its size. The other quantities are unchecked. No measured shift was compared for Ca. Measured with Gd alone, in other stacks: about −0.35 V from a cap of unknown dose, though +0.11 V without the gate's silicon overlayer (Caraveo-Frescas et al., Applied Physics Letters, 2012).", "limits": "There is no silicon channel, gate metal or fixed charge, and the layer was put at the interface by hand. The potentials have no explicit long-range electrostatics. PET-MAD's energies favour large dipoles more than r²SCAN's do, so it probably exaggerates differences between layers. The slab's free faces can set its gap. The melt's height is fixed by an assumed volume for each oxide, which the added thickness mostly repeats.", "note": "This is one small glass. Its step scatters from glass to glass by 0.6 to 1.2 V, depending on the layer, so only the mean of many is a prediction. A state's shares are of its weight inside VASP's PAW spheres, and another division would give other shares.", "zero_of_the_shifts": "The blank only adds HfO₂ to HfO₂, which should shift nothing, yet its vacuum step lies 0.26 ± 0.05 V from that of the stack with no layer, for an unknown cause. So the zero of these shifts is unsure by about that much, and those from the blank were mostly more negative than the measured ones.", "threshold_shift_of_all_cells_V": {"mean": -0.67, "standard_error": 0.079, "cells": 127, "mean_from_the_stack_with_no_layer": -0.409}, "r2SCAN": {"vacuum_step_hafnia_less_silica_eV": -0.889, "slab_gap_eV": 3.493, "highest_filled_state_shares": {"Si": 0.01, "O": 0.97, "Hf": 0.0, "Gd": 0.0, "Ca": 0.02}, "lowest_empty_state_shares": {"Si": 0.0, "O": 0.23, "Hf": 0.74, "Gd": 0.03, "Ca": 0.0}, "threshold_shift_V": -1.028, "largest_force_left_eV_per_angstrom": 0.135, "dopants": {"Ca": {"effective_coordination_number": 5.31, "oxygen_bond_angstrom": 2.354, "share_of_its_oxygens_on_Si": 0.73, "share_of_its_oxygens_on_Hf": 0.45}, "Gd": {"effective_coordination_number": 5.22, "oxygen_bond_angstrom": 2.274, "share_of_its_oxygens_on_Si": 0.42, "share_of_its_oxygens_on_Hf": 0.65}}, "Si_O_Si_bridges": 41, "oxygens_on_one_Si": 14, "O_O_bonds": 0}, "structure_from_the_learned_potentials": {"cell_angstrom": [10.5, 10.5, 29.0], "elements": "Si Si O O Si O Si O O O O O Si O O O Si O O O O Si O O Si O O O O O Si O O O O O O Si O O Si O O O Si O O O O O O Si O Si O O O Si O Si Si O Si Si Si Si Si O Si O Si O O O O Hf O Hf O O Hf O O Hf Hf Hf O Hf Hf O Hf O O O O O O O O Hf Hf O O O Hf Hf O Hf O O O O O Hf O O Hf Hf O O O Hf O O O O O Hf O O O Hf Hf O O O O Hf Hf Hf O O O O Gd Gd O O O O Ca O O O O Gd O Gd Ca O Gd O Gd", "tags": "1110110010101001010011110011100110001110111001110010000001111010000001102221222211111211211112222121222122122211211222111121112111222122112121211111111111111111111", "positions_angstrom": [[9.627, 9.169, 12.583], [10.084, 1.447, 12.068], [6.363, 6.704, 13.609], [8.092, 8.083, 7.72], [9.272, 2.768, 9.378], [10.227, 9.461, 14.068], [3.524, 4.917, 7.745], [3.116, 3.634, 6.801], [2.486, 7.856, 12.96], [4.098, 6.416, 5.253], [3.4, 2.054, 11.066], [0.769, 2.7, 5.824], [10.342, 5.632, 15.265], [2.774, 8.664, 6.223], [2.64, 6.227, 7.386], [7.96, 1.812, 9.382], [5.498, 5.743, 5.886], [9.35, 6.988, 10.177], [1.29, 6.825, 5.298], [4.812, 10.078, 5.817], [4.302, 7.691, 9.519], [3.743, 6.309, 10.261], [9.169, 0.096, 11.948], [4.791, 10.179, 10.56], [6.309, 0.128, 6.012], [5.06, 5.32, 7.392], [5.928, 9.302, 13.599], [2.224, 6.675, 10.748], [3.566, 4.948, 9.382], [6.863, 2.955, 7.455], [2.055, 2.389, 6.78], [5.418, 1.945, 9.539], [0.735, 6.126, 14.003], [10.346, 6.828, 7.639], [1.585, 2.335, 8.338], [8.13, 5.674, 8.733], [2.417, 9.233, 10.484], [8.476, 5.545, 10.306], [5.825, 4.188, 13.102], [6.619, 6.899, 5.829], [1.81, 8.062, 11.504], [9.18, 4.098, 10.339], [7.675, 8.297, 15.282], [3.594, 10.123, 8.252], [2.75, 7.057, 5.992], [10.229, 1.941, 10.475], [4.739, 5.927, 11.489], [0.282, 8.483, 11.685], [6.418, 1.572, 5.252], [9.166, 7.465, 5.398], [7.345, 5.662, 11.413], [3.431, 10.082, 6.646], [10.021, 4.987, 5.887], [7.791, 7.989, 6.112], [2.642, 0.963, 6.282], [6.151, 4.342, 5.278], [6.517, 0.387, 7.597], [2.308, 6.62, 14.017], [10.021, 6.976, 16.136], [3.851, 9.248, 9.645], [4.818, 1.294, 10.917], [9.66, 3.036, 7.807], [6.086, 5.593, 12.432], [9.029, 7.041, 8.559], [10.364, 6.546, 6.028], [6.956, 3.012, 5.822], [6.589, 1.735, 8.482], [8.534, 3.008, 5.425], [9.867, 3.431, 6.233], [1.122, 0.961, 12.376], [7.036, 8.182, 13.75], [7.341, 9.453, 5.559], [6.0, 7.406, 23.742], [8.392, 9.154, 21.734], [3.192, 0.405, 23.689], [2.983, 5.683, 19.545], [5.671, 2.155, 21.93], [9.809, 0.401, 22.22], [5.999, 0.406, 23.742], [3.143, 9.156, 21.732], [8.332, 2.278, 19.541], [6.522, 4.473, 16.697], [4.595, 9.025, 18.287], [2.899, 2.28, 19.621], [9.105, 9.83, 15.666], [7.144, 9.154, 23.319], [1.86, 9.419, 17.744], [5.598, 3.886, 18.344], [4.558, 7.405, 22.215], [9.625, 7.221, 20.04], [0.358, 0.634, 18.215], [5.09, 0.128, 16.29], [9.68, 9.534, 17.524], [5.671, 5.654, 21.93], [3.142, 2.156, 21.733], [0.75, 0.402, 23.745], [3.142, 5.658, 21.733], [9.476, 2.397, 17.812], [8.44, 3.906, 23.694], [8.369, 5.682, 19.662], [1.896, 5.652, 23.32], [6.0, 3.906, 23.743], [0.42, 9.154, 21.932], [2.856, 10.207, 14.628], [7.145, 5.654, 23.32], [1.895, 2.153, 23.32], [9.247, 5.342, 17.925], [7.144, 2.154, 23.32], [0.75, 3.903, 23.748], [3.191, 3.905, 23.688], [1.546, 2.321, 17.98], [1.983, 7.521, 19.682], [8.392, 2.156, 21.735], [2.924, 9.263, 19.606], [7.886, 0.858, 15.248], [3.192, 7.405, 23.691], [9.808, 7.403, 22.22], [4.559, 3.906, 22.216], [4.346, 0.456, 20.019], [9.627, 3.894, 20.035], [4.227, 2.328, 18.049], [0.386, 4.015, 18.286], [0.42, 5.653, 21.933], [9.718, 2.374, 13.326], [9.651, 0.759, 19.877], [7.09, 6.942, 18.612], [0.419, 2.153, 21.935], [1.595, 1.073, 14.348], [4.314, 3.901, 20.127], [1.787, 0.469, 19.744], [0.752, 7.403, 23.745], [1.897, 9.152, 23.319], [9.808, 3.902, 22.221], [0.146, 0.953, 15.849], [8.441, 7.405, 23.694], [8.441, 0.404, 23.692], [6.788, 2.071, 18.252], [6.147, 8.405, 19.516], [4.559, 0.406, 22.217], [5.427, 0.612, 18.173], [5.67, 9.156, 21.929], [6.925, 10.099, 19.071], [8.392, 5.657, 21.735], [7.072, 4.095, 19.717], [5.823, 0.72, 14.344], [7.707, 6.185, 16.372], [8.876, 4.995, 14.908], [2.759, 7.077, 15.508], [3.138, 5.273, 13.76], [1.543, 5.658, 17.985], [2.933, 4.675, 16.104], [4.504, 7.398, 20.176], [0.514, 4.281, 16.008], [4.177, 5.333, 17.965], [5.48, 1.572, 12.357], [3.458, 9.009, 16.222], [2.907, 2.541, 14.464], [0.304, 7.556, 18.177], [1.772, 1.066, 9.99], [1.79, 3.997, 19.842], [3.836, 3.486, 12.737], [8.287, 8.27, 12.708], [9.15, 2.765, 15.423]]}, "structure_after_r2SCAN": {"cell_angstrom": [10.5, 10.5, 29.0], "elements": "Si Si O O Si O Si O O O O O Si O O O Si O O O O Si O O Si O O O O O Si O O O O O O Si O O Si O O O Si O O O O O O Si O Si O O O Si O Si Si O Si Si Si Si Si O Si O Si O O O O Hf O Hf O O Hf O O Hf Hf Hf O Hf Hf O Hf O O O O O O O O Hf Hf O O O Hf Hf O Hf O O O O O Hf O O Hf Hf O O O Hf O O O O O Hf O O O Hf Hf O O O O Hf Hf Hf O O O O Gd Gd O O O O Ca O O O O Gd O Gd Ca O Gd O Gd", "tags": "1110110010101001010011110011100110001110111001110010000001111010000001102221222211111211211112222121222122122211211222111121112111222122112121211111111111111111111", "positions_angstrom": [[9.635, 9.166, 12.494], [10.08, 1.411, 12.001], [6.394, 6.712, 13.604], [8.092, 8.083, 7.72], [9.264, 2.783, 9.37], [10.219, 9.498, 13.973], [3.524, 4.917, 7.745], [3.116, 3.634, 6.801], [2.526, 7.922, 12.906], [4.098, 6.416, 5.253], [3.329, 1.945, 10.962], [0.769, 2.7, 5.824], [10.326, 5.68, 15.046], [2.774, 8.664, 6.223], [2.64, 6.227, 7.386], [7.938, 1.835, 9.4], [5.498, 5.743, 5.886], [9.353, 6.993, 10.174], [1.29, 6.825, 5.298], [4.812, 10.078, 5.817], [4.344, 7.679, 9.47], [3.771, 6.319, 10.237], [9.126, 0.085, 11.865], [4.886, 10.162, 10.495], [6.309, 0.128, 6.012], [5.06, 5.32, 7.392], [5.944, 9.318, 13.35], [2.252, 6.693, 10.716], [3.572, 4.942, 9.382], [6.863, 2.955, 7.455], [2.055, 2.389, 6.78], [5.361, 1.969, 9.456], [0.741, 6.147, 13.787], [10.346, 6.828, 7.639], [1.585, 2.335, 8.338], [8.13, 5.674, 8.733], [2.486, 9.236, 10.45], [8.486, 5.549, 10.31], [5.783, 4.194, 13.104], [6.619, 6.899, 5.829], [1.841, 8.093, 11.455], [9.205, 4.111, 10.334], [7.639, 8.427, 15.158], [3.594, 10.123, 8.252], [2.75, 7.057, 5.992], [10.213, 1.935, 10.432], [4.784, 5.952, 11.451], [0.312, 8.524, 11.589], [6.418, 1.572, 5.252], [9.166, 7.465, 5.398], [7.362, 5.636, 11.425], [3.431, 10.082, 6.646], [10.021, 4.987, 5.887], [7.791, 7.989, 6.112], [2.642, 0.963, 6.282], [6.151, 4.342, 5.278], [6.517, 0.387, 7.597], [2.308, 6.644, 13.908], [9.983, 7.035, 15.889], [3.912, 9.238, 9.616], [4.784, 1.28, 10.818], [9.66, 3.036, 7.807], [6.093, 5.588, 12.434], [9.029, 7.041, 8.559], [10.364, 6.546, 6.028], [6.956, 3.012, 5.822], [6.589, 1.735, 8.482], [8.534, 3.008, 5.425], [9.867, 3.431, 6.233], [1.11, 0.884, 12.252], [7.048, 8.217, 13.627], [7.341, 9.453, 5.559], [6.002, 7.476, 23.516], [8.394, 9.224, 21.509], [3.194, 0.475, 23.464], [3.045, 5.742, 19.312], [5.672, 2.225, 21.705], [9.811, 0.471, 21.994], [6.001, 0.476, 23.516], [3.144, 9.226, 21.507], [8.36, 2.364, 19.366], [6.735, 4.324, 16.508], [4.569, 9.086, 18.114], [2.92, 2.35, 19.405], [9.106, 9.91, 15.56], [7.145, 9.224, 23.094], [1.84, 9.514, 17.575], [5.647, 3.901, 18.132], [4.56, 7.475, 21.99], [9.624, 7.287, 19.843], [0.375, 0.686, 18.038], [5.057, 0.172, 16.103], [9.674, 9.593, 17.396], [5.672, 5.724, 21.704], [3.144, 2.226, 21.507], [0.752, 0.472, 23.52], [3.144, 5.728, 21.507], [9.476, 2.509, 17.656], [8.442, 3.976, 23.468], [8.388, 5.749, 19.455], [1.897, 5.722, 23.094], [6.001, 3.976, 23.518], [0.422, 9.224, 21.706], [2.762, 10.345, 14.516], [7.146, 5.724, 23.095], [1.897, 2.223, 23.094], [9.306, 5.45, 17.739], [7.146, 2.224, 23.095], [0.752, 3.973, 23.522], [3.192, 3.975, 23.462], [1.552, 2.396, 17.788], [2.026, 7.57, 19.449], [8.393, 2.226, 21.51], [2.922, 9.328, 19.408], [7.863, 0.906, 15.131], [3.193, 7.475, 23.466], [9.809, 7.473, 21.995], [4.56, 3.976, 21.99], [4.371, 0.518, 19.813], [9.651, 3.984, 19.844], [4.246, 2.38, 17.827], [0.414, 4.087, 18.116], [0.421, 5.723, 21.708], [9.811, 2.303, 13.312], [9.656, 0.833, 19.683], [7.075, 6.964, 18.413], [0.421, 2.223, 21.709], [1.473, 1.174, 14.226], [4.351, 3.956, 19.902], [1.816, 0.554, 19.545], [0.753, 7.473, 23.519], [1.898, 9.222, 23.093], [9.809, 3.972, 21.995], [0.1, 0.992, 15.777], [8.442, 7.475, 23.469], [8.443, 0.474, 23.467], [6.784, 2.074, 18.168], [6.157, 8.439, 19.314], [4.561, 0.476, 21.991], [5.425, 0.638, 17.974], [5.672, 9.226, 21.704], [6.941, 10.064, 18.73], [8.393, 5.727, 21.509], [7.106, 4.168, 19.494], [5.851, 0.748, 14.175], [7.684, 6.241, 16.167], [8.862, 5.058, 14.666], [2.68, 7.073, 15.42], [3.172, 5.331, 13.631], [1.609, 5.684, 17.786], [2.899, 4.588, 15.925], [4.521, 7.426, 19.957], [0.477, 4.352, 15.837], [4.26, 5.355, 17.727], [5.462, 1.669, 12.215], [3.411, 9.048, 16.031], [2.765, 2.652, 14.302], [0.306, 7.599, 17.96], [1.701, 0.949, 9.909], [1.833, 4.063, 19.642], [3.778, 3.509, 12.562], [8.325, 8.222, 12.612], [8.994, 2.88, 15.389]]}, "run_times": ["melt and quench of 2 cells with the learned potential PET-MAD, 64 runs (163 atoms): 2,271 to 5,568 s each on 4 vCPUs (AMD EPYC, Intel Xeon).", "r²SCAN relaxation in VASP, 127 runs (163 atoms): 936 to 10,244 s each on 16 vCPUs (AMD EPYC, Intel Xeon).", "HSE06 single point in VASP, 4 runs (163 atoms): 1,462 to 2,427 s each on 16 vCPUs (AMD EPYC, Intel Xeon)."]}